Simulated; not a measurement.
{"formula": "Li2CN2", "space_group": "I4/mmm", "property": "point defect", "of": {"defect": "O on N's site"}, "method": {"name": "HSE06 supercell at one k-point, with the atoms held where r²SCAN left them after a search in PBEsol, and corrected for its size", "program": "VASP 6.6.1, with our DFT code for the band gap and the permittivities, and pydefect 0.10.1 for the correction"}, "notes": ["Charges from +1 to −1 were calculated, in a supercell of 80 atoms whose images lie 10.3 Å apart. There, at one mean-value k-point, away from Γ, VASP relaxed ten defect structures with PBEsol, and then, with r²SCAN, the best at each charge that the defect held. A relaxation stops, often at its first step in the second functional, once it is predicted to gain under 4 meV more in the first or 8 meV in the second, and that gain is counted. One that runs out of steps may have up to 50 meV left. The size correction (after Kumagai and Oba) uses a static permittivity of 4.0 to 7.0 by axis.", "Only the nearest neighbours are listed, so longer bonds may be left out.", "The remaining notes are on the crystal's structure and ground state.", "The gap in r²SCAN is typically 20 to 30% too narrow, by our tests."], "caution": "Some of these results are doubtful; see the notes after them.", "structure": {"cell": {"a": 3.656, "c": 8.705}, "sites": [["Li", "4d", 0, 0.5, 0.25], ["C", "2a", 0, 0, 0], ["N", "4e", 0, 0, 0.141]], "relaxed_in": "r²SCAN", "starting_structure": "a measured one from the Crystallography Open Database"}, "values": {"host_band_gap_eV": 4.89, "stable_charges": [1, 0, -1], "transition_levels": [{"charges": "+1/0", "above_valence_band_eV": 3.1, "below_conduction_band_eV": 1.8}, {"charges": "0/-1", "above_valence_band_eV": 3.68, "below_conduction_band_eV": 1.21}]}, "ground_state": {"method": "r²SCAN", "program": "our DFT code", "energy_above_hull_meV_per_atom": 0, "magnetic_order": "none"}, "notes_on_the_results": {"notes": ["VASP then ran HSE06 on three of the defect's structures and on the perfect cell, with the atoms held. Those are the states that were stable in r²SCAN or might become so, and the hybrid hasn't tested any other charge. The valence-band top is the perfect cell's highest level, moved by r²SCAN's step from its k-point to the true top, and the gap of 4.9 eV is HSE06's by our DFT code.", "As the Fermi level rises through the gap, the defect's charge goes from +1 to 0, then −1. (+1/0) lies 3.10 eV above the valence-band top and 1.80 eV below the conduction-band bottom. (0/−1) lies 3.68 eV above the valence-band top and 1.21 eV below the conduction-band bottom.", "Counting from the valence-band top, the study from r²SCAN's energies, in the same gap, has (+1/0) at 2.88 eV; (0/−1) at 3.58 eV.", "At a charge of +1, it has 1 C at 1.22 Å, where N had 1 C at 1.23 Å. At a charge of 0, with one unpaired electron and 92% of the atoms' spin on one C, one N and one O, it has 1 C at 1.32 Å and 4 Li at 2.02 to 2.06 Å, where N had 1 C at 1.23 Å and 4 Li at 2.06 Å. At a charge of −1, it has 1 C at 1.41 Å and 4 Li at 1.90 to 1.98 Å, where N had 1 C at 1.23 Å and 4 Li at 2.06 Å.", "HSE06 often makes so wide a gap too narrow, by a few tenths of an eV or, in the widest, by over 2 eV, so levels may lie further from one edge or both than is given, and one just inside the true gap may be missed.", "The remaining notes are on the crystal's structure and ground state.", "Learned potentials relaxed some other structures of this formula and put them higher, and DFT didn't calculate them, so one may still be lower."], "on_the_method": {"known_error": "Twenty donors' levels were 0.13 eV from measured ones on average, but the eight deeper than 0.1 eV were 0.3 off and the worst 1.2."}}, "run_times": {"this_property": ["Our DFT code, r²SCAN single point (5 atoms, 147 k-points): 4 s on 4 vCPUs (AMD EPYC).", "Our DFT code, HSE06 single point with band energies (5 atoms, 75 k-points, bands at 1 k-point): 4 s on 16 vCPUs (AMD EPYC).", "Our DFT code, r²SCAN single point with band energies (5 atoms, 432 k-points, bands at 4 k-points): 5 s on 4 vCPUs (AMD EPYC).", "Our DFT code, r²SCAN DFPT Γ-point phonons, permittivity and Born charges with their ground state (5 atoms, 147 k-points, further k-points of its own for the field's response): 12 s on 4 vCPUs (AMD EPYC).", "pydefect, finite-size charge corrections, 11 runs: 2 to 4 s each on 4 vCPUs (AMD EPYC), summing to 34 s.", "Its runs, timed or not, include those on the perfect crystal, and the semilocal search for the defect's structures."]}}